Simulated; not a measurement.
{"formula": "CsSCN", "space_group": "Pnma", "property": "sound speeds, the Debye temperature, and rough estimates of the thermal conductivity", "method": {"name": "Christoffel's equation for sound, starting from the crystal as relaxed in BLYP", "program": "dft", "in_general": "The elastic constants, from strained cells in the ground state's own method, give the speeds and the Debye temperature. Cahill's model gives the conductivity of a glass, and Slack's formula a rough one for the crystal, with no scattering calculated and the anharmonicity guessed from Poisson's ratio. In our test on 51 measured crystals, with r²SCAN's elastic constants, Slack's was typically off by a factor of 2.6, either way. The ground state's own program gives the stresses. Our own scripts fit the elastic constants to them, and apply the published formulas."}, "values": {"longitudinal_sound_speed_of_a_polycrystal_in_km/s": null, "shear_sound_speed_of_a_polycrystal_in_km/s": null, "Debye_mean_of_the_sound_speeds_in_km/s": null, "highest_sound_speed_in_any_direction_in_km/s": null, "lowest_sound_speed_in_any_direction_in_km/s": null, "acoustic_impedance_of_a_polycrystal_in_MRayl": null, "Debye_temperature_from_the_elastic_constants_in_K": null, "least_lattice_thermal_conductivity_at_300_K_by_Cahill's_model_in_W/(m_K)": null, "lattice_thermal_conductivity_at_300_K_by_Slack's_formula_in_W/(m_K)": null}, "structure": {"cell": {"a": 8.547, "b": 7.484, "c": 8.916}, "sites": [["Cs", "4c", 0.2592, 0.25, 0.0606], ["C", "4c", 0.2899, 0.25, 0.499], ["N", "4c", 0.3858, 0.25, 0.4031], ["S", "4c", 0.1549, 0.25, 0.6321]], "relaxed_in": "BLYP", "starting_structure": "a calculated one from the Materials Project"}, "notes_on_the_results": {"notes": ["Sound, from the elastic constants by the DFT code's BLYP: there are no speeds to give.", "Elastic constants in GPa (atoms relaxed under strains of about 1%, x along a and y in the plane of a and b): C₁₁ = 10.9, C₁₂ = 0.3, C₁₃ = 5.3, C₂₂ = 8.6, C₂₃ = 1.9, C₃₃ = 9.7, C₄₄ = 1.0, C₅₅ = 2.6, C₆₆ = −4.4.", "The crystal is mechanically unstable, and has no moduli: the strain ε₆ lowers its energy."]}, "run_times": {"this_calculation": ["BLYP relaxation in a fixed cell for the elastic constants, 6 runs (16 atoms, 36 k-points): from 8 s (5 steps) to 17 s (6 steps) on 16 vCPUs, summing to 74 s.", "BLYP relaxation in a fixed cell for the elastic constants (16 atoms, 36 k-points, 1 step): 10 s on 4 vCPUs (Intel Xeon).", "Together these used 20 vCPU-minutes."]}}